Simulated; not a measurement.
{"fragment": "O3", "formula": "O3", "covered_by": "CH2CHCH2*, 2 in the cell, or 1.8 a nm²", "face": "Ir(211)", "about": "Part of a network of reactions for the thermal atomic layer deposition of Ir on itself. The slab was cut from the crystal at rev-vdW-DF2's lattice (a = 3.859 Å), and is 8.5 Å thick, with its lowest 50% of atoms held. It has (111) terraces three atoms wide, between (100) steps. In rev-vdW-DF2's tests of this slab with Cl, CO and an adatom, a finer k-mesh than the energies' moved an energy of adsorption by up to 0.008 eV (0.4%), a wider cell (where the site was the same) by 0.009 eV (0.5%), and more held layers by 0.02 eV (1.2%), where the percentages are of those energies' mean size.", "method": "Plane-wave PAW DFT in our DFT code. rev-vdW-DF2 made the structures and vibrations, from starts that learned potentials proposed, and r²SCAN+rVV10, optB88-vdW and RPBE are single points on those structures. optB88-vdW is close kin to rev-vdW-DF2, so their agreement shows little. RPBE has no dispersion, so it binds large fragments too weakly, to the slab and to each other. A star marks what is adsorbed. Energies are electronic, with no zero-point energy unless they say so. PET-MAD ran with D3 dispersion. The slab is Ir72, with its lowest 36 atoms held, in a cell of 1.09 nm² by 25 Å, with a dipole correction. Its k-mesh is 2×2 shifted for structures and 3×3 shifted for energies, which are extrapolated from a Gaussian smearing of 0.2 eV. Each energy had a search for lower electronic states. rev-vdW-DF2's also tested for a magnet, and the other methods have spin only where it found one. In a bond or a structure the slab's atoms are marked (s) and the layer's (l), and z is from the slab's highest atom under the layer alone. Atoms count as bonded within 1.22 times the sum of their covalent radii plus 0.1 Å, and hollows of different stacking aren't told apart. Wavenumbers are with the slab held still, so by the reduced mass the stretch of a bond to one of its atoms is too low, by up to about half where that atom is much the lighter. The layer is held still too, so the stretch of a heavy atom's bond to one of its light atoms can be several times too low. The layer's copies are spectators, and whatever the equation names is added to them. Every structure has that same count, which stay whole on the slab but are arranged anew, and its energy is taken against the layer alone, as its own search arranged it, which needn't be the lowest way. What is added can squeeze the spectators into the rest of a small cell, which can cost more than on a wide face at this coverage. Only a metal atom that is added, bare or in a complex, may bond to spectators, and not if one of its ligands is their like. Any other bond to one counts as another species, and so as another step. Whether such a layer would form, or last at a process's temperature, isn't tested here.", "the_layer_alone_in_rev-vdW-DF2": {"copies_by_their_bonds": {"C to 1 Ir (×2); C to 2 Ir": 2}}, "known_errors": ["Against 9 binding energies of H, O and small molecules on Ru, Rh and Ir, derived from measurements, the mean absolute error was 0.33 eV (29% of the mean size) in rev-vdW-DF2, 0.49 (43%) in r²SCAN+rVV10, 0.33 (29%) in optB88-vdW and 0.29 (25%) in RPBE. In rev-vdW-DF2, all of them were too strong. RPBE's error is mostly that of NH₃ and two alkanes, which it binds too weakly or not at all. In rev-vdW-DF2, 7 differences between them of over 0.2 eV (0.61 on average) were 25% off, and 100% had the right sign. So rev-vdW-DF2 missed our pass mark (0.2 eV and 25%, with differences under 50% off and 85% right in sign). Trends between faces are barely tested. No measured case had a halogen, a precursor or a large ligand, or was on Mo or a compound.", "That check is of clean faces. Among spectators only two values were checked, water's binding among O on Ru and CO's barrier to burning among O on Rh (with 0.44 of a layer, against the measured 0.5), and the mean absolute error was 0.18 eV (20% of the mean size) in rev-vdW-DF2, 0.33 (37%) in r²SCAN+rVV10, 0.18 (21%) in optB88-vdW and 0.27 (30%) in RPBE. These are too few for a pass.", "A lower arrangement may exist. A fragment that is no step's reactant has seldom had such a start.", "Of 161 random states and tops on covered faces, a search twice as long from another seed found one lower by over 0.1 eV for 29 (18%), by 1.12 eV at most, and only a higher one for 25. It found one for 1 of the 2 that had none.", "In 14 random cases with no spin in the narrower cells, VASP's r²SCAN+rVV10 gave the saddles' heights over their two ends within 0.008 eV of this program's on average (1.0% of their mean size), and 0.04 eV at worst."], "search": "The learned potential PET-MAD relaxed 56 starts, and then 32 changes to the lowest. The starts brought the free molecule down onto the layer or into a hole in it, or took its poses from the clean face, so a lower form may lie behind a barrier. One more had DFT's state on the clean face, held while the spectators settled. Some were set aside, as it broke up (41 starts). Another learned potential relaxed the lowest again. DFT relaxed 6 of the proposed structures.", "reaction": "O3(g) → O3*", "its_energy_eV": {"covered": {"rev-vdW-DF2": -3.61, "r²SCAN+rVV10": -3.94, "optB88-vdW": -3.69, "RPBE": -2.78, "range": "1.16 eV, 33% of their mean size (0.33 eV without RPBE)", "signs": "agree"}}, "entrance": "PET-MAD pressed the molecule through the layer onto the slab and lifted it off in several ways, and DFT relaxed only the highest point of the lowest one or two, with the height of its centre held and springs that keep its bonds from stretching far, which can raise it. A point whose layer then moved by over 0.8 Å is passed over, so the easiest way in may be lower. It lay 5.1 Å from the slab, and at -0.49 eV against the free molecule in rev-vdW-DF2. So no clear barrier over the gas was seen, but the potential may hide one further in.", "in_rev-vdW-DF2": {"bonded": "O to 1 Ir (×2)", "bonds_to_the_slab_Å": {"O1–Ir(s)": [1.93], "O3–Ir(s)": [1.93]}, "own_bonds_Å": {"O1–O2": 1.44, "O2–O3": 1.43}, "bader_charge_e": -0.85, "bader_charges_e": {"O1": -0.42, "O2": -0.01, "O3": -0.42}, "work_function_eV": {"the_layer_alone": 4.35, "with_it": 4.88}, "wavenumbers_cm-1": "188i 51 101 174 195 423 507 568 719", "to_the_nearest_spectators_Å": ["O1–H(l) 2.14", "O3–H(l) 2.19"], "structure_Å": "O1 0.00 0.00 1.91; O2 -1.20 0.35 2.62; O3 -1.97 1.35 1.94; Ir(s) 0.01 -0.34 0.01; Ir(s) -2.13 1.42 0.01; H(l) 1.22 -1.64 2.57; H(l) -3.23 3.06 2.49"}, "notes": ["So that value says nothing of the layer's effect, and isn't given."], "doubts": ["Some of these results are doubtful; see the notes after them."], "notes_on_the_results": {"doubts": ["O3* has an imaginary mode, of 188i cm⁻¹, so a lower structure may lie near.", "In rev-vdW-DF2 4 of 6 starts of O3* didn't stay as they were. The lowest of those became O2* + O*, 1.30 eV below the given state, which may be short-lived.", "On PET-MAD 41 of 56 starts of O3* broke up, so it may split where it reaches the slab, as most of those starts put it in a ready hole in the layer. Its state is only the lowest that stayed whole."]}, "run_times": ["a search for a fragment's layers with the learned potential PET-MAD (136 atoms): 4,141 s on 16 vCPUs (AMD EPYC).", "anneals by molecular dynamics, and relaxations with a learned potential, and not DFT (88 atoms): 62 s on one shared H100.", "relaxations with a learned potential, and not DFT, 2 runs (88 to 91 atoms): 2 s each on one shared H100.", "rev-vdW-DF2 relaxation of a slab in our DFT code, 11 runs (88 to 91 atoms): 109 to 731 s each on 16 vCPUs (AMD EPYC, Intel Xeon).", "rev-vdW-DF2 single point on a slab in our DFT code, with a search for lower electronic states, 6 runs (88 to 91 atoms): 65 to 964 s each on 16 vCPUs (AMD EPYC, Intel Xeon).", "a search for a fragment's poses with the learned potential PET-MAD (75 atoms): 863 s on 16 vCPUs (AMD EPYC).", "a search for a fragment's poses among spectators with the learned potential PET-MAD (91 atoms): 1,216 s on 16 vCPUs (Intel Xeon).", "a search for spectators' places around a held fragment with the learned potential PET-MAD (91 atoms): 136 s on 16 vCPUs (Intel Xeon).", "r²SCAN+rVV10 single point on a slab in our DFT code, with a search for lower electronic states, 4 runs (88 to 91 atoms): 243 to 418 s each on 16 vCPUs (AMD EPYC).", "optB88-vdW single point on a slab in our DFT code, with a search for lower electronic states, 4 runs (88 to 91 atoms): 57 to 214 s each on 16 vCPUs (AMD EPYC, Intel Xeon).", "RPBE single point on a slab in our DFT code, with a search for lower electronic states, 4 runs (88 to 91 atoms): 40 to 290 s each on 16 vCPUs (AMD EPYC, Intel Xeon).", "rev-vdW-DF2 force constants of an adsorbate by finite differences in our DFT code (91 atoms): 298 s on 16 vCPUs (AMD EPYC).", "rev-vdW-DF2 relaxation with a molecule's height held in our DFT code, with the learned potential PET-MAD choosing the steps, 2 runs (91 atoms): 116 to 448 s each on 16 vCPUs (Intel Xeon)."]}